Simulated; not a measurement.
{"formula": "Zr8Co3Cu", "space_group": "C222", "property": "magnetic moments under pressure", "method": {"name": "r²SCAN, from cells of slightly less and more volume with the shape and atoms relaxed, at 0 K", "program": "dft", "known_error": "In our tests of r²SCAN on three strongly magnetic metals, the net moment's fall with pressure was within 12% of the measured one in two of them, but three times too small in YFe₂, and in 29 crystals whose d ln m/d ln V was 1 or more, another meta-GGA found no magnetic order in half, and typically differed by a factor of two in the rest."}, "notes": ["The remaining notes are on the crystal's structure and ground state.", "r²SCAN puts the magnetic metals Cr, Fe and Co too low in energy beside many of their compounds, so one that has been made can seem unstable, most of all where that element is among its competing phases.", "r²SCAN can give a metal moments that are too large, or that the real one lacks, and can choose the wrong order."], "values": {"log_moment_slope_with_log_volume": 10.1, "hydrostatic_bulk_modulus_GPa": 94.5}, "structure": {"cell": {"a": 5.454, "b": 9.115, "c": 8.98}, "sites": [["Zr", "4k", 0.25, 0.25, 0.5803], ["Zr", "4k", 0.25, 0.25, 0.9196], ["Zr", "8l", 0.2486, 0.4188, 0.2419], ["Co", "2a", 0, 0, 0], ["Co", "2b", 0, 0.5, 0], ["Co", "2c", 0.5, 0, 0.5], ["Cu", "2d", 0, 0, 0.5]], "relaxed_in": "r²SCAN", "starting_structure": "a calculated one from the Materials Project"}, "ground_state": {"method": "r²SCAN", "program": "dft", "energy_above_hull_meV_per_atom": 50, "magnetic_order": "ferrimagnetic"}, "notes_on_the_results": {"notes": ["With 2% less and more volume (steps of 0.02 in ln V), and the shape and atoms relaxed, in the same magnetic order, the pressure changes by +2.05 and −1.73 GPa, which is a bulk modulus of 94.5 GPa. Each 1% of volume changes a by 0.62%, b by 0.12% and c by 0.26%.", "The integral of the spin density's size, which is 0.29 μB per atom, changes by −18.16% when squeezed and by +22.15% when stretched, so d ln m/d ln V is 10.08. The net moment changes by −0.051 and −0.091 μB per formula unit."]}, "run_times": {"this_property": ["r²SCAN relaxation in a fixed cell, 8 runs (12 atoms, 384 k-points, spin-polarised): from 79 s to 4.5 min (both of those: 3 steps) on 16 vCPUs, summing to 22 min."]}}